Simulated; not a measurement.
{"formula": "MgAg2Zn", "space_group": "Fm-3m", "property": "Bader charges", "method": {"name": "r²SCAN, with Bader's analysis of the density", "program": "our DFT code", "known_error": "In our tests on over 100 crystals, our DFT code's and VASP's mean charges of an element differed by 0.01 e in the median, and by about 0.3 e at most, in perchlorates, where our DFT code's match a calculation with all the electrons."}, "notes": ["A Bader charge is not an oxidation state: in a salt it's usually smaller, and in an alloy it also counts how the atoms share the space.", "Our own script averages the atoms' charges, and gives any maximum of the density on a bond between two like atoms of a non-metal or metalloid to those atoms.", "Electrons between the atoms, as in an electride, count as an atom's unless the density has a maximum there."], "values": {"mean_charges_e": {"Mg": 1.59, "Ag": -0.83, "Zn": 0.06}, "mean_basin_volumes_Å3": {"Mg": 5.8, "Ag": 22.5, "Zn": 15.3}}, "structure": {"cell": {"a": 6.421}, "sites": [["Mg", "4a", 0, 0, 0], ["Ag", "8c", 0.25, 0.25, 0.25], ["Zn", "4b", 0.5, 0.5, 0.5]], "relaxed_in": "r²SCAN", "starting_structure": "a measured one from the Crystallography Open Database"}, "ground_state": {"method": "r²SCAN", "program": "our DFT code", "energy_above_hull_meV_per_atom": 4, "magnetic_order": "none"}, "run_times": {"this_property": ["Our DFT code, r²SCAN single point with Bader charges (4 atoms, 15×15×15 k-mesh): 8 s on 4 vCPUs (AMD EPYC)."]}}